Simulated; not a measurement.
{"formula": "LiYCr2O8", "space_group": "I-4m2", "property": "effective masses", "method": {"name": "r²SCAN without spin–orbit coupling or phonons, as the bare bands' conductivity masses, averaged over each edge's carriers at 300 K", "program": "The DFT code and BoltzTraP2 26.3.1", "known_error": "We have no test on bands as narrow as its holes', whose masses depend strongly on the functional, and whose real carriers often hop as small polarons, while in our tests the electrons' masses of 12 semiconductors were 8% off HSE06's."}, "notes": ["A carrier's mass is the harmonic mean over directions.", "The distance to the next band is the least at one k-point, among the states within 0.1 eV of the edge.", "The remaining notes are on the crystal's structure and ground state.", "The gap in r²SCAN is typically 20 to 30% too narrow, by our tests."], "structure": {"cell": {"a": 7.042, "c": 6.145}, "sites": [["Li", "2a", 0, 0, 0], ["Y", "2c", 0, 0.5, 0.25], ["Cr", "2b", 0, 0, 0.5], ["Cr", "2d", 0, 0.5, 0.75], ["O", "8i", 0.1863, 0, 0.6584], ["O", "8i", 0.3172, 0, 0.0838]], "relaxed_in": "r²SCAN", "starting_structure": "a calculated one, made by putting other elements into a structure from the Materials Project or the Crystallography Open Database and relaxing it with the learned potential PET-OMat"}, "values": {"electron_mass_mₑ": 1.3, "electron_masses_by_direction_mₑ": {"in the ab plane": 1.3, "along c": 1.2}, "electron_density_of_states_mass_mₑ": 1.2, "effective_density_of_conduction_states_at_300_K_per_cm3": 3.4e+19, "conduction_bottom_at": "Γ", "distance_to_the_next_conduction_band_eV": 0.41, "hole_mass_mₑ": 4.8, "hole_masses_by_direction_mₑ": {"in the ab plane": 3.9, "along c": 9.1}, "hole_density_of_states_mass_mₑ": 5.7, "effective_density_of_valence_states_at_300_K_per_cm3": 3.4e+20, "valence_top_at": "Γ", "distance_to_the_next_valence_band_eV": 0.1}, "ground_state": {"method": "r²SCAN", "program": "dft", "energy_above_hull_meV_per_atom": 3, "magnetic_order": "none"}, "run_times": {"this_property": ["r²SCAN single point with band energies, 2 runs (12 atoms, 4×4×4 k-mesh): 9 s (bands at 40 k-points) and 9 s (bands at 35 k-points) on 4 vCPUs (AMD EPYC).", "r²SCAN single point with band energies, 3 runs (12 atoms, 4×4×4 k-mesh): from 8 s to 20 s (both of those: bands at 320 k-points) on 16 vCPUs, summing to 38 s.", "BoltzTraP2, band interpolation and Boltzmann transport (12 atoms, 5 bands, 233 irreducible k-points): 6 s on 4 vCPUs (Intel Xeon).", "Together these used 12 vCPU-minutes."]}}